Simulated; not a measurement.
{"formula": "BaAu2O4", "space_group": "I4_1/a", "property": "point defect", "of": {"defect": "interstitial O"}, "method": {"name": "r²SCAN supercell at one k-point, searched from several starting structures in PBEsol, corrected for its size, and set against HSE06's band edges", "program": "VASP 6.6.1, with our DFT code for the band edges and the permittivity, and pydefect 0.10.1 for the correction", "known_error": "This sort of defect wasn't checked systematically, but donors' levels deeper than 0.1 eV were 0.4 eV from measured ones on average, and anion vacancies' 0.6 eV; formation energies were 0.5 eV off for Schottky and Frenkel pairs, nearly all in halides, and a like calculation of neutral oxygen vacancies was 0.8 eV off."}, "notes": ["Charges from 0 to −2 were calculated, in a supercell of 70 atoms whose images lie 10.3 Å apart. There, at one mean-value k-point, away from Γ, VASP relaxed nine defect structures with PBEsol, and then, with r²SCAN, the best at each charge that the defect held. A relaxation stops, often at its first step in the second functional, once it is predicted to gain under 4 meV more in the first or 8 meV in the second, and that gain is counted. One that runs out of steps may have up to 50 meV left. The size correction (after Kumagai and Oba) uses a static permittivity of 9.5 to 11.4 by axis.", "Only its likeliest places were calculated, so a lower one may have been missed. Only the nearest neighbours are listed, so longer bonds may be left out. HSE06 often makes so wide a gap too narrow, by a few tenths of an eV or, in the widest, by over 2 eV, so levels may lie further from one edge or both than is given, and one just inside the true gap may be missed. The edges' error also passes into the formation energies of charged states, and of those with a shallow or localised carrier.", "The remaining notes are on the crystal's structure and ground state.", "In our tests on compounds of Rh, Ir, Pd, Pt or Au with oxygen or a halogen, the gap in r²SCAN was typically 30 to 50% narrower than HSE06's, which may itself be too wide."], "caution": "Some of these results are doubtful; see the notes after them.", "values": {"host_band_gap_eV": 3.1, "stable_charges": [0], "further_charges_may_be_stable": true, "transition_levels": [], "formation_energy_with_fermi_level_at_valence_band_top_eV": {"0": 2.33, "-1": 5.61, "-2": 8.77}, "formation_energy_with_fermi_level_in_mid_gap_eV": 2.33, "growth_for_these_energies": {"chemical_potentials_from_elements_at_0_K_eV": {"O": -0.89}, "in_equilibrium_with": ["elemental Au", "solid Ba₂AuO₃ (structure by analogy)"]}}, "structure": {"origin_choice": 2, "cell": {"a": 6.472, "c": 10.27}, "sites": [["Ba", "4a", 0, 0.25, 0.125], ["Au", "8d", 0, 0, 0.5], ["O", "16f", 0.1491, 0.0153, 0.3291]], "relaxed_in": "r²SCAN", "starting_structure": "a measured one from the Crystallography Open Database"}, "ground_state": {"method": "r²SCAN", "program": "our DFT code", "energy_above_hull_meV_per_atom": 0, "magnetic_order": "none"}, "notes_on_the_results": {"notes": ["Aligned by the mean electrostatic potential, HSE06's valence-band top lies 0.89 eV below r²SCAN's, and its conduction-band bottom 0.41 eV above r²SCAN's, whose gap is 1.79 eV with the supercell's settings. These values leave out spin–orbit coupling, which narrows the ground state's gap by 0.09 eV. Unless it is said below, a deep level stays put while those edges move, so its depth changes by that edge's shift.", "The defect is neutral at every Fermi level, with no level in the gap. No negative state was found to be stable in the gap (though the crossing (0/−1) lies only 0.19 eV inside the conduction band).", "At a charge of 0, it has 1 O at 1.44 Å, and one O atom has moved 0.8 Å away from it.", "At a charge of −2 it or the atoms near it can rearrange, but the best such structure that was found misses being stable by 0.24 eV where it comes nearest: it has 2 O at 2.08 to 2.30 Å, 2 Au at 2.26 to 2.45 Å and 1 Ba at 2.39 Å.", "By these energies the crystal can't form from O₂ at 1000 K and 1 bar (−1.10 eV for O), so the growth that needs the least of that gas is taken, whether or not it is the best. From its element at 0 K, whatever else that would form, it costs 0.89 eV less.", "No run was made at a positive charge, since the search stops where PBEsol shows no level of the defect's own for more holes, so such a state isn't ruled out. Not every starting structure settled in the search for a distortion that traps a hole at a charge of −2, so a lower state at a charge of −1 may have been missed.", "These further numbers aren't settled. At a charge of −1 the search for a trapped hole found one that is bound by 2.26 eV, but its level reached the gap's other edge, where this method can't follow it. The distortion that traps the hole costs 0.13 eV, so that its light would peak at 0.71 eV."]}, "run_times": {"this_property": ["Our DFT code, r²SCAN single point (14 atoms, 4×4×4 k-mesh): 10 s on 4 vCPUs (AMD EPYC).", "Our DFT code, HSE06 single point with band energies (14 atoms, 4×4×4 k-mesh, bands at 2 k-points): 59 s on 16 vCPUs (AMD EPYC).", "Our DFT code, r²SCAN single point with band energies (14 atoms, 5×5×5 k-mesh, bands at 4 k-points): 13 s on 4 vCPUs (AMD EPYC).", "Our DFT code, r²SCAN DFPT Γ-point phonons, permittivity and Born charges with their ground state (14 atoms, 75 k-points, further k-points of its own for the field's response): 1.7 min on 4 vCPUs (Intel Xeon Platinum 8375C).", "pydefect, finite-size charge corrections, 14 runs: 2 to 5 s each on 4 vCPUs (AMD EPYC), summing to 37 s.", "Its runs, timed or not, include those on the perfect crystal, and any on an element, but not those behind its hull of competing phases."]}}